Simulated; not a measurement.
{"formula": "Tl2SiS3", "space_group": "P-1", "property": "Seebeck coefficient against doping and temperature", "of": {"carriers": "holes"}, "method": {"name": "Boltzmann equation at a constant relaxation time, on HSE06's bands with spin–orbit coupling, as our own script fitted them to its levels and r²SCAN's", "program": "The DFT code and BoltzTraP2 26.3.1", "known_error": "In our only tests with gaps over 1 eV in r²SCAN, on three oxides and TiCoSb, whose gaps reach 2.2 eV, it fell short of all 14 measured coefficients, typically by a third."}, "notes": ["BoltzTraP2 interpolated the bands from 601 k-points that symmetry leaves distinct, and misses further points near the edges by about 1 meV.", "Each mass is that of one parabolic band with as many holes and the same conductivity or Seebeck coefficient.", "The values without an axis are for grains of all orientations side by side. In so low a symmetry the axes are the conductivity's principal ones, which are found anew at each doping and temperature.", "While one sign of carrier conducts, the coefficient depends on how the relaxation time changes with energy, and not on its length. The second set of values has scattering in proportion to the density of states, which in doped crystals missed measurements by more, nearly always falling short, and sometimes had the wrong sign.", "The highest power factor is sought among the dopings of 10¹⁷ to 10²¹ per cm³ that give the coefficient the carriers' own sign, and leave the Fermi level within 0.5 eV of the gap.", "Doping only moves the Fermi level in the static crystal's bands, which is crude at 10²¹ per cm³. Phonon drag and polarons are left out, and whether the crystal can be so doped or so heated isn't calculated.", "The remaining notes are on the crystal's structure and ground state.", "The gap in r²SCAN+rVV10 is typically 20 to 30% too narrow, by our tests.", "With spin–orbit coupling a gap in r²SCAN+rVV10 is usually too narrow, so it needn't be nearer the real one than the gap without."], "caution": "The crystal's structure or ground state is in some doubt; see the notes after the results.", "structure": {"cell": {"a": 6.549, "b": 6.681, "c": 8.328, "alpha": 68.2, "beta": 90.86, "gamma": 68.52}, "sites": [["Tl", "2i", 0.0592, 0.1115, 0.1713], ["Tl", "2i", 0.3112, 0.2574, 0.6098], ["Si", "2i", 0.4538, 0.4318, 0.1789], ["S", "2i", 0.1277, 0.5076, 0.2269], ["S", "2i", 0.2996, 0.7474, 0.5977], ["S", "2i", 0.479, 0.7511, 0.9962]], "relaxed_in": "r²SCAN+rVV10", "starting_structure": "a calculated one from the Materials Project"}, "values": {"net_doping_per_cm3": [1e+18, 1e+19, 1e+20, 1e+21], "seebeck_coefficient_microvolt_per_K": {"300 K": [590, 392, 201, 54], "600 K": [671, 472, 276, 99], "900 K": [716, 517, 320, 134]}, "seebeck_coefficient_with_scattering_by_density_of_states_microvolt_per_K": {"300 K": [548, 352, 169, 29], "600 K": [629, 431, 236, 62], "900 K": [672, 474, 277, 92]}, "seebeck_coefficient_by_axis_microvolt_per_K": {"best conducting": {"300 K": [593, 396, 204, 60], "600 K": [677, 479, 283, 107], "900 K": [723, 525, 327, 140]}, "second": {"300 K": [584, 387, 197, 45], "600 K": [661, 463, 267, 82], "900 K": [702, 503, 306, 116]}, "third": {"300 K": [587, 389, 195, 38], "600 K": [657, 458, 261, 88], "900 K": [706, 507, 311, 135]}}, "conductivity_over_relaxation_time_1e18_per_ohm_m_s": {"300 K": [0.031, 0.31, 3.1, 29], "600 K": [0.03, 0.3, 2.9, 27], "900 K": [0.027, 0.27, 2.7, 24]}, "conductivity_over_relaxation_time_by_axis_1e18_per_ohm_m_s": {"best conducting": {"300 K": [0.055, 0.55, 5.5, 55], "600 K": [0.055, 0.55, 5.5, 53], "900 K": [0.052, 0.52, 5.2, 49]}, "second": {"300 K": [0.027, 0.27, 2.6, 23], "600 K": [0.025, 0.25, 2.4, 20], "900 K": [0.022, 0.22, 2.1, 18]}, "third": {"300 K": [0.011, 0.11, 1.1, 7.8], "600 K": [0.0095, 0.095, 0.93, 7.2], "900 K": [0.0083, 0.083, 0.81, 6.8]}}, "fermi_level_below_the_valence_band_top_eV": {"300 K": [-0.11, -0.05, 0.02, 0.17], "600 K": [-0.28, -0.16, -0.03, 0.15], "900 K": [-0.47, -0.29, -0.1, 0.13]}, "conductivity_mass_in_electron_masses": {"300 K": [0.9, 0.91, 0.92, 0.98], "600 K": [0.95, 0.95, 0.96, 1.1], "900 K": [1.0, 1.0, 1.0, 1.2]}, "seebeck_mass_in_electron_masses": {"300 K": [2.1, 2.1, 2.1, 1.8], "600 K": [2.0, 2.0, 2.0, 1.8], "900 K": [1.9, 1.9, 1.8, 1.7]}, "highest_power_factor_over_relaxation_time_1e10_W_per_m_K2_s": {"300 K": 14, "600 K": 31, "900 K": 46}, "doping_at_that_power_factor_per_cm3": {"300 K": 2e+20, "600 K": 4e+20, "900 K": 6e+20}, "seebeck_coefficient_at_that_power_factor_microvolt_per_K": {"300 K": 138, "600 K": 159, "900 K": 168}, "gap_of_these_bands_eV": 2.51}, "ground_state": {"method": "r²SCAN+rVV10", "program": "dft", "energy_above_hull_meV_per_atom": 0, "magnetic_order": "none"}, "notes_on_the_results": {"notes": ["The bands are r²SCAN's, corrected by a fit to HSE06's own levels at 48 k-points. Near the edges the fit misses a point that is left out of it by about 3 meV, on average.", "The bands have a gap of 2.51 eV, against a gap of 2.14 eV in r²SCAN with spin–orbit coupling.", "Within 0.3 eV of their top, the valence bands have maxima at a point near k = (0.6, 0.42, 0.04) (2 valleys). Here k is in the reciprocal axes of the conventional cell. Valleys with a barrier of under 15 meV between them count as one.", "The remaining notes are on the crystal's structure and ground state.", "Learned potentials relaxed some other structures of this formula and put them higher, and DFT didn't calculate them, so one may still be lower."]}, "run_times": {"this_property": ["r²SCAN single point (12 atoms, 36 k-points): 9 s on 4 vCPUs (AMD EPYC).", "r²SCAN single point (12 atoms, 120 k-points): 8 s on 16 vCPUs (AMD EPYC).", "r²SCAN single point with band energies, 2 runs (12 atoms, 36 k-points): 6 s (bands at 53 k-points) and 10 s (bands at 102 k-points) on 16 vCPUs (AMD EPYC).", "r²SCAN single point with band energies, 2 runs (12 atoms, 36 k-points): 12 s (bands at 15 k-points) and 16 s (bands at 30 k-points) on 4 vCPUs (AMD EPYC).", "r²SCAN+SOC single point with band energies, 9 runs (12 atoms, 36 k-points): from 10 s (bands at 7 k-points) to 41 s (bands at 135 k-points) on 16 vCPUs, summing to 3.9 min.", "Gaussian-process model of a hybrid's correction to the bands, 3 runs: 3 s each on 4 vCPUs (AMD EPYC), summing to 9 s.", "HSE06+SOC single point with band energies, 2 runs (12 atoms, 12 k-points, light settings): 73 s (bands at 23 k-points) and 87 s (bands at 18 k-points) on 16 vCPUs (AMD EPYC).", "BoltzTraP2, band interpolation and Boltzmann transport (12 atoms, 11 bands, 601 irreducible k-points): 10 s on 4 vCPUs (AMD EPYC).", "BoltzTraP2, band interpolation and search for valleys (12 atoms, 11 bands, 601 irreducible k-points): 6 s on 4 vCPUs (AMD EPYC).", "Together these used 1.9 vCPU-hours."]}}